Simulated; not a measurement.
{"formula": "NbZn5", "space_group": "Cmmm", "property": "Bader charges", "method": {"name": "r²SCAN, with Bader's analysis of the density", "program": "our DFT code", "known_error": "In our tests on over 100 crystals, our DFT code's and VASP's mean charges of an element differed by 0.01 e in the median, and by about 0.3 e at most, in perchlorates, where our DFT code's match a calculation with all the electrons."}, "notes": ["Sites are numbered by element in the order of the structure's list, and are given only where an element's atoms differ by 0.05 e or more.", "A Bader charge is not an oxidation state: in a salt it's usually smaller, and in an alloy it also counts how the atoms share the space.", "Our own script averages the atoms' charges, and gives any maximum of the density on a bond between two like atoms of a non-metal or metalloid to those atoms.", "Electrons between the atoms, as in an electride, count as an atom's unless the density has a maximum there."], "values": {"mean_charges_e": {"Nb": 0.77, "Zn": -0.15}, "charges_of_unlike_sites_e": {"Zn1": -0.18, "Zn2": -0.13, "Zn3": -0.16}, "mean_basin_volumes_Å3": {"Nb": 15.8, "Zn": 14.4}}, "structure": {"cell": {"a": 3.904, "b": 11.243, "c": 4.009}, "sites": [["Nb", "2a", 0, 0, 0], ["Zn", "2c", 0.5, 0, 0.5], ["Zn", "4i", 0, 0.3226, 0], ["Zn", "4j", 0, 0.1624, 0.5]], "relaxed_in": "r²SCAN", "starting_structure": "a calculated one from the Alexandria database"}, "ground_state": {"method": "r²SCAN", "program": "our DFT code", "energy_above_hull_meV_per_atom": 39, "magnetic_order": "none"}, "repeats": [{"of": "Bader's analysis", "report": ["The program critic2 divided VASP's r²SCAN density of our DFT code's structure among the atoms by Bader's method.", "Bader charges, in e, as each element's mean: Nb +0.76 and Zn −0.15.", "Where an element's atoms differ, their charges by site are: Zn1 −0.19, Zn2 −0.12 and Zn3 −0.16."]}], "run_times": {"this_property": ["Our DFT code, r²SCAN single point with Bader charges (6 atoms, 972 k-points): 23 s on 4 vCPUs (AMD EPYC)."]}}